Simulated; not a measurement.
{"formula": "C2H7GdO8S", "space_group": "P-1", "property": "orbital make-up of the electronic states", "method": {"name": "r²SCAN+rVV10, with Löwdin's projections of the states", "program": "our DFT code", "known_error": "In our tests on 61 crystals, our DFT code and VASP agreed within 0.05 eV on a centre and 1 point on a share nine times in ten, but another choice of orbitals often changes a share by 10 to 60% of itself, and typically moves a centre by 0.1 eV, or by 0.3 for an early metal's d and 0.7 for a metal's p."}, "notes": ["Our DFT code projects the states on free atoms' orbitals, made orthogonal by Löwdin's method, and our own script averages over energy, so counts and shares are approximate.", "A shell's centre is the mean energy of the middle 80% of its filled states, over all its element's atoms, and its marks are the means around their 10% and 90% points. Its count includes its share of the bonds, so a formally empty shell has one too.", "What a shell has below the lowest energy that is counted, as in the 2s bands of N, O and F, is left out, so its count can be short.", "r²SCAN puts Gd's filled 4f states about 3 eV too high, and its empty ones too low.", "Energies are from the valence-band top, and states are counted down to −12 eV. A shell may have gaps between its marks, so its centre is a mean and needn't be a level. Weight in a distant band can pull a mark far out, and the centre too.", "The shares of the highest filled and the lowest empty state are means over any states that are degenerate with them. Those within 0.3 eV can differ, since a flatter band nearby can outweigh that state.", "The rest of the states lies in shells that aren't named, such as most elements' outer s, or in no orbital, as between the atoms. Most metals' empty p shells aren't projected on, so their neighbours' counts and shares take in part of that weight.", "The d shell of Gd is wide enough to take in part of the neighbours' states, so its weight in the filled states can be too high.", "These states are calculated without spin–orbit coupling, which would split Gd 4f.", "The remaining notes are on the crystal's structure and ground state.", "The gap in r²SCAN+rVV10 is typically 20 to 30% too narrow, by our tests.", "r²SCAN+rVV10 can choose the wrong magnetic order, or give one to a crystal that really has none."], "caution": "The crystal's structure or ground state is in some doubt; see the notes after the results.", "structure": {"cell": {"a": 6.693, "b": 6.812, "c": 8.557, "alpha": 68.32, "beta": 89.84, "gamma": 72.83}, "sites": [["Gd", "2i", 0.1185, 0.1477, 0.1323], ["H", "2i", 0.0724, 0.5206, 0.7108], ["H", "2i", 0.1155, 0.2962, 0.4268], ["H", "2i", 0.1759, 0.8188, 0.5069], ["H", "2i", 0.4036, 0.8159, 0.4486], ["H", "2i", 0.485, 0.3135, 0.2804], ["H", "2i", 0.4139, 0.4716, 0.8381], ["H", "2i", 0.4531, 0.5514, 0.3354], ["C", "2i", 0.2614, 0.6148, 0.1147], ["C", "2i", 0.4574, 0.4915, 0.2336], ["O", "2i", -0.0032, 0.6811, 0.6589], ["O", "2i", 0.1624, 0.9722, 0.7368], ["O", "2i", 0.1722, 0.8196, 0.0809], ["O", "2i", 0.1811, 0.5199, 0.0401], ["O", "2i", 0.21, 0.2406, 0.8457], ["O", "2i", 0.2524, 0.8747, 0.4119], ["O", "2i", 0.3166, 0.2502, 0.5743], ["O", "2i", 0.4885, 0.0513, 0.1681], ["S", "2i", 0.3005, 0.1014, 0.7473]], "relaxed_in": "r²SCAN+rVV10", "starting_structure": "a calculated one from the Materials Project"}, "values": {"filled_shells": {"Gd 5d": {"electrons_per_atom": 1.1, "centre_eV": -3.78, "lower_mark_eV": -7.4, "upper_mark_eV": -0.8}, "Gd 4f": {"electrons_per_atom": 7.0, "centre_eV": -2.31, "lower_mark_eV": -2.6, "upper_mark_eV": -2.0}, "H 1s": {"electrons_per_atom": 0.5, "centre_eV": -5.12, "lower_mark_eV": -7.5, "upper_mark_eV": -2.3}, "C 2p": {"electrons_per_atom": 2.4, "centre_eV": -4.16, "lower_mark_eV": -6.0, "upper_mark_eV": -1.4}, "O 2p": {"electrons_per_atom": 4.8, "centre_eV": -2.88, "lower_mark_eV": -6.9, "upper_mark_eV": -0.3}, "S 3p": {"electrons_per_atom": 1.2, "centre_eV": -5.83, "lower_mark_eV": -6.6, "upper_mark_eV": -3.5}}, "shares_within_0.3_eV_of_the_valence_band_top_percent": {"O 2p": 96, "C 2p": 1, "Gd 5d": 1, "Gd 4f": 1, "the rest": 1}, "shares_within_0.3_eV_of_the_conduction_band_bottom_percent": {"Gd 4f": 97, "O 2p": 1, "C 2p": 1, "Gd 5d": 1, "the rest": 1}, "shares_of_the_highest_filled_state_percent": {"O 2p": 94, "C 2p": 2, "Gd 4f": 1, "Gd 5d": 1, "H 1s": 1, "the rest": 1}, "shares_of_the_lowest_empty_state_percent": {"Gd 4f": 87, "C 2p": 7, "O 2p": 2, "H 1s": 1, "Gd 5d": 1, "the rest": 1}, "other_spins_edge_below_the_valence_band_top_eV": 0.03, "other_spins_edge_above_the_conduction_band_bottom_eV": 0.68, "top_and_bottom_have_opposite_spins": true}, "ground_state": {"method": "r²SCAN+rVV10", "program": "our DFT code", "energy_above_hull_meV_per_atom": 31, "magnetic_order": "ferromagnetic", "kind_of_order_is_decided_in_this_method": false}, "notes_on_the_results": {"notes": ["The remaining notes are on the crystal's structure and ground state.", "The magnetic order is undecided, since the lowest states are too close to rank with confidence."]}, "run_times": {"this_property": ["Our DFT code, r²SCAN+rVV10 single point with density of states (38 atoms, 4×4×4 k-mesh, 567-point k-mesh for the density of states, spin-polarised): 3.4 min on 16 vCPUs (AMD EPYC)."]}}